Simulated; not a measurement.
{"formula": "VCoSi", "space_group": "Pnma", "property": "relaxed structure and formation energy", "method": {"name": "r²SCAN", "program": "dft", "known_error": "On alloys and other crystals with few anions or none in our tests, it missed measured formation enthalpies by 0.05 eV per atom and volumes by 1.5% on average. Its competing phases and elements may have used any of our builds. Put on one zero, their energies agreed within 0.13 meV per atom in nine of ten, but about one magnetic run in fifty ended in another state."}, "notes": ["A learned potential took the relaxation's first steps, and DFT finished it. No distortion of lower symmetry was looked for, except any that an order of spins or orbitals brings, so the crystal may be unstable against one.", "The hull is built from a list of measured and predicted phases of these elements, in the same method. Most of those were relaxed by a learned potential and then loosely by DFT, which in a few left the potential's cell as it was.", "In our tests the cohesive energies of 22 transition metals missed by 0.4 eV per atom on average, and a compound carries its elements' errors in proportion.", "The formation energy is relative to bcc V, ferromagnetic fcc Co (lower in r²SCAN than its usual form) and diamond Si.", "r²SCAN puts the magnetic metals Cr, Fe and Co too low in energy beside many of their compounds, so one that has been made can seem unstable, most of all where that element is among its competing phases. In our tests, the formation energies of CoSb, Co₂P, Zr₂Co, HfCo₂, FeGe, FeSi and Cr₃Si lay about 0.1 to 0.2 eV per atom above measured ones, but those of Pt's alloys with Cr or Fe (CrPt₃, FePt, FePt₃ and Fe₃Pt) lay about as far below.", "r²SCAN can choose the wrong magnetic order, or give one to a crystal that really has none."], "caution": "Some of these results are doubtful; see the notes after them.", "structure": {"cell": {"a": 5.911, "b": 3.584, "c": 6.75}, "sites": [["V", "4c", 0.022, 0.25, 0.184], ["Co", "4c", 0.143, 0.25, 0.5623], ["Si", "4c", 0.2673, 0.25, 0.8811]], "relaxed_in": "r²SCAN", "before_relaxation": {"source": "a measured one from the Crystallography Open Database", "space_group": "Pnma", "cell": {"a": 5.954, "b": 3.596, "c": 6.856}, "sites": [["V", "4c", 0.025, 0.25, 0.1784], ["Co", "4c", 0.1446, 0.25, 0.5601], ["Si", "4c", 0.2666, 0.25, 0.8757]]}}, "values": {"formation_energy_eV_per_atom": -0.551, "energy_above_hull_meV_per_atom": 0, "cohesive_energy_eV_per_atom": 5.24, "band_gap_eV": 0.12, "gap_is_direct": false, "least_direct_gap_eV": 0.18, "density_g_per_cm3": 6.41, "volume_Å3_per_atom": 11.91, "magnetic_order": "antiferromagnetic", "kind_of_order_is_decided_in_this_method": true, "net_moment_μB_per_formula_unit": 0.0, "dimensions_of_bonding": 3, "is_polar": false, "nearest_neighbours_Å": {"Co–Si": 2.23, "V–Si": 2.51}, "neighbours": {"V": "5 Si (1 at 2.51, 2 at 2.52 and 2 at 2.56 Å), 6 Co (1 at 2.65, 2 at 2.66 and 3 at 2.79 Å) and 4 V (2 at 3.07 and 2 at 3.09 Å)", "Co": "4 Si (2 at 2.23, 1 at 2.25 and 1 at 2.27 Å), 2 Co at 2.60 Å and 6 V (1 at 2.65, 2 at 2.66 and 3 at 2.79 Å) [distorted cuboctahedron]", "Si": "4 Co (2 at 2.23, 1 at 2.25 and 1 at 2.27 Å) and 5 V (1 at 2.51, 2 at 2.52 and 2 at 2.56 Å)"}, "shortest_distances_of_other_pairs_Å": {"Si–Si": 3.44}, "lowest_mixture_of_other_formulas": [{"formula": "Co2VSi", "space_group": "Fm-3m", "share_of_atoms": 0.5, "formation_energy_eV_per_atom": -0.465, "structure_is_from": "the Materials Project"}, {"formula": "V5Si3", "space_group": "I4/mcm", "share_of_atoms": 0.333, "formation_energy_eV_per_atom": -0.622, "structure_is_from": "the Materials Project"}, {"formula": "CoSi", "space_group": "P2_13", "share_of_atoms": 0.167, "formation_energy_eV_per_atom": -0.479, "structure_is_from": "the Materials Project"}], "energy_above_that_mixture_meV_per_atom": -32}, "measured": ["Measured at 293 K: a = 5.954 Å, b = 3.596 Å and c = 6.856 Å (Zeitschrift für Kristallographie - New Crystal Structures 220, 319, 2005; COD 8102916). The relaxed volume is 2.6% smaller. In the measured cell, the relaxed fractional coordinates put every atom within 0.05 Å of its measured place.", "Measured: volume 12.23 Å³/atom (293 K, diffraction)."], "notes_on_the_results": {"notes": ["Learned potentials relaxed some other structures of this formula and put them higher, and DFT didn't calculate them. The nearest is in space group Amm2, and is estimated to lie about 200 meV per atom higher.", "The relaxed crystal is itself among the listed phases, one from the Materials Project, and the Materials Project or the COD lists a sample in its space group.", "The band gap is indirect, from a point near k = (0.14, 0.18, 0.05) to Γ. The least direct gap lies at a point near k = (0, 0.12, 0). Here k is in the reciprocal axes of the conventional cell.", "Calculated moments can open a gap as narrow as this crystal's in one that is really a metal, as r²SCAN's do in TaSe₂, though a real gap may also be wider."]}, "run_times": {"relaxation_and_ground_state": ["r²SCAN single point, 15 runs (12 atoms): from 8 s (60 k-points, spin-polarised) to 63 s (224 k-points, spin-polarised, light settings) on 4 vCPUs (AMD EPYC), summing to 6.5 min.", "r²SCAN single point, 6 runs (spin-polarised, light settings): from 11 s (12 atoms, 224 k-points) to 42 s (24 atoms, 120 k-points) on 16 vCPUs (AMD EPYC), summing to 1.9 min.", "r²SCAN relaxation, 3 runs (12 atoms): from 11 s (270 k-points, 6 steps) to 26 s (280 k-points, spin-polarised, 6 steps) on 16 vCPUs (AMD EPYC), summing to 49 s.", "r²SCAN single point with band energies, 3 runs (12 atoms, 280 k-points, spin-polarised): from 15 s (bands at 15 k-points) to 29 s (bands at 171 k-points) on 16 vCPUs (AMD EPYC), summing to 60 s.", "Together these used 86 vCPU-minutes."]}}